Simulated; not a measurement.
{"formula": "TiNiSn", "space_group": "F-43m", "property": "relaxed structure and ground state", "method": {"name": "HSEsol", "program": "dft", "in_general": "The crystal is relaxed with density functional theory in a plane-wave PAW code, using HSEsol, a hybrid of PBEsol with a quarter of exact exchange at short range, with spin. DFT starts from a learned potential's guess (PET-MAD or PET-OMat) where that lies near the starting structure, and from the starting structure too where the guess goes far. A few collinear magnetic orders are tried wherever a moment survives, and the relaxation keeps the starting symmetry unless such an order lowers it. All this is at 0 K, for perfectly ordered crystals, without zero-point energy, spin–orbit coupling, a Hubbard U or long-range dispersion forces. Here r²SCAN relaxes each crystal first and searches its magnetic orders. HSEsol then relaxes it again on a coarser k-mesh, and its energy is corrected to the usual mesh by the change that r²SCAN shows between the two. In HSE06, where we tested it, that leaves an error of about 2 meV per atom in an insulator, and up to 20 in a metal. Where both functionals give a crystal no moments and a gap of over 0.15 eV, and r²SCAN shows that the coarser mesh displaces its structure, that is corrected in the same way.", "caveats": ["Elemental Ni's magnetic order and energy are in doubt, since its d orbitals have several states. In our tests in HSE06, a ferromagnet of lower symmetry lay 0.05 eV per atom below the cubic one that was compared.", "HSEsol keeps HSE06's screening length, which HSE06's authors chose partly by its agreement with 13 solids' measured band gaps, and this crystal may have been among them."]}, "notes": ["Elemental Ni's magnetic order and energy are in doubt, since its d orbitals have several states. In our tests in HSE06, a ferromagnet of lower symmetry lay 0.05 eV per atom below the cubic one that was compared."], "values": {"volume_Å3_per_atom": 16.53, "density_g_per_cm3": 7.54, "formation_energy_eV_per_atom": -0.64, "band_gap_eV": 0.62, "least_direct_gap_eV": 1.61, "magnetic_order": "none"}, "structure": {"cell": {"a": 5.832}, "sites": [["Ti", "4a", 0, 0, 0], ["Ni", "4c", 0.25, 0.25, 0.25], ["Sn", "4b", 0.5, 0.5, 0.5]], "relaxed_in": "HSEsol", "starting_structure": "a calculated one from the Materials Project", "before_relaxation": {"space_group": "F-43m", "cell": {"a": 5.907}, "sites": [["Ti", "4a", 0, 0, 0], ["Ni", "4c", 0.25, 0.25, 0.25], ["Sn", "4b", 0.5, 0.5, 0.5]]}}, "notes_on_the_results": {"notes": ["Relaxed TiNiSn: space group F-43m, 3 atoms in the primitive cell, 16.53 Å³ per atom, 7.54 g/cm³", "Neighbours: Ti has 4 Ni at 2.53 Å and 6 Sn at 2.92 Å. Ni has 4 Ti at 2.53 Å and 4 Sn at 2.53 Å. Sn has 4 Ni at 2.53 Å and 6 Ti at 2.92 Å.", "Formation energy: −0.640 eV per atom, from ω-Ti (space group P6/mmm, ferrimagnetic in the lowest state that our search found in HSEsol, unlike the real metal; HSEsol puts this form 27 meV per atom lower than hcp Ti), ferromagnetic fcc Ni (space group Fm-3m) and grey Sn (space group Fd-3m).", "Magnetism: no moments. No lower state with moments came from a search in r²SCAN, or from a start with high spins in HSEsol.", "r²SCAN had relaxed the crystal to 17.16 Å³ per atom.", "Band gap (HSEsol): 0.62 eV, indirect, from Γ to X. The least direct gap is 1.61 eV, at X. On this structure r²SCAN's gap is 0.57 eV, and its least direct gap is 1.44 eV."]}, "run_times": {"this_calculation": ["r²SCAN single point, 5 runs (3 atoms): from 2 s (6×6×6 k-mesh) to 13 s (6×6×6 k-mesh, spin-polarised) on 4 vCPUs, summing to 27 s.", "r²SCAN relaxation (3 atoms, 7×7×7 k-mesh, 4 steps): 12 s on 4 vCPUs (Intel Xeon).", "HSEsol single point, 3 runs (3 atoms, 6×6×6 k-mesh): from 8 s to 19 s (spin-polarised) on 16 vCPUs (AMD EPYC), summing to 43 s.", "HSEsol relaxation (3 atoms, 6×6×6 k-mesh, 5 steps): 46 s on 16 vCPUs (AMD EPYC).", "r²SCAN single point with band energies, 3 runs (3 atoms, 432 k-points): from 2 s (bands at 28 k-points) to 5 s (bands at 96 k-points) on 4 vCPUs, summing to 11 s.", "HSEsol single point with band energies (3 atoms, 7×7×7 k-mesh, bands at 4 k-points): 22 s on 16 vCPUs (Intel Xeon).", "Together these used 33 vCPU-minutes."]}}